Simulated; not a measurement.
{"formula": "Y3Pt2Ga9", "space_group": "Immm", "property": "Raman spectrum", "method": {"name": "harmonic modes at Γ, from force constants by perturbation theory in r²SCAN", "program": "The DFT code, with our own scripts for the modes and their symmetries", "known_error": "In our tests on 8 metals, half of 23 measured Raman lines were met within 2.1%, but three were 13 to 15% off."}, "notes": ["The lines' areas aren't calculated.", "The k-points can move a metal's low modes far: in our tests a denser mesh raised one by half in one metal, and made a large imaginary one real in another.", "Wavevectors q are in the reciprocal axes of the conventional cell.", "The values leave out spin–orbit coupling."], "caution": "Some of these results are doubtful; see the notes after them.", "structure": {"cell": {"a": 4.184, "b": 9.99, "c": 12.248}, "sites": [["Y", "2a", 0, 0, 0], ["Y", "4i", 0, 0, 0.3233], ["Pt", "4h", 0, 0.2287, 0.5], ["Ga", "2d", 0.5, 0, 0.5], ["Ga", "8l", 0, 0.2794, 0.1292], ["Ga", "8l", 0, 0.3748, 0.3312]], "relaxed_in": "r²SCAN", "starting_structure": "a calculated one from the Materials Project"}, "values": {"lines_allowed_by_symmetry": 18, "strongest_line_cm-1": null, "strongest_line_percent_of_area": null, "strongest_line_efficiency_1e-9_per_cm_per_sr": null, "total_efficiency_1e-9_per_cm_per_sr": null, "lines": [{"frequency_cm-1": 61, "symmetry": "Ag", "kinetic_energy_and_motion": "Pt 76%, Ga 18%"}, {"frequency_cm-1": 68, "symmetry": "B1g", "kinetic_energy_and_motion": "Pt 73%, Ga 27%"}, {"frequency_cm-1": 72, "symmetry": "B3g", "kinetic_energy_and_motion": "Ga 49%, Pt 43%"}, {"frequency_cm-1": 95, "symmetry": "B3g", "kinetic_energy_and_motion": "Ga 63%, Y 29%"}, {"frequency_cm-1": 106, "symmetry": "B2g", "kinetic_energy_and_motion": "Ga 93%"}, {"frequency_cm-1": 108, "symmetry": "B1g", "kinetic_energy_and_motion": "Ga 85%, Pt 15%"}, {"frequency_cm-1": 117, "symmetry": "B3g", "kinetic_energy_and_motion": "Ga 66%, Pt 19%, Y 15%"}, {"frequency_cm-1": 128, "symmetry": "Ag", "kinetic_energy_and_motion": "Ga 59%, Y 30%"}, {"frequency_cm-1": 137, "symmetry": "Ag", "kinetic_energy_and_motion": "Ga 90%"}, {"frequency_cm-1": 143, "symmetry": "B2g", "kinetic_energy_and_motion": "Y 79%, Ga 21%"}, {"frequency_cm-1": 149, "symmetry": "B3g", "kinetic_energy_and_motion": "Ga 48%, Y 39%"}, {"frequency_cm-1": 153, "symmetry": "Ag", "kinetic_energy_and_motion": "Y 58%, Ga 42%"}, {"frequency_cm-1": 161, "symmetry": "B3g", "kinetic_energy_and_motion": "Ga 94%"}, {"frequency_cm-1": 195, "symmetry": "Ag", "kinetic_energy_and_motion": "Ga 99%"}, {"frequency_cm-1": 211, "symmetry": "B2g", "kinetic_energy_and_motion": "Ga 87%"}, {"frequency_cm-1": 212, "symmetry": "B1g", "kinetic_energy_and_motion": "Ga 89%"}, {"frequency_cm-1": 219, "symmetry": "B3g", "kinetic_energy_and_motion": "Ga 80%, Pt 15%"}, {"frequency_cm-1": 242, "symmetry": "Ag", "kinetic_energy_and_motion": "Ga 93%"}], "optical_modes_by_where_symmetry_allows_them": {"Raman": "6Ag + 3B1g + 3B2g + 6B3g", "infrared": "7B1u + 7B2u + 5B3u", "neither Raman nor infrared": "2Au"}}, "ground_state": {"method": "r²SCAN", "program": "dft", "energy_above_hull_meV_per_atom": 11, "magnetic_order": "none"}, "notes_on_the_results": {"notes": ["In r²SCAN the crystal has no gap, so any laser would be in resonance.", "Its harmonic spectrum, by frozen waves, has a mode of 38i cm⁻¹ at q = (1/2, 1/2, 0), so the crystal may distort at 0 K, and all of this is for the undistorted structure."]}, "run_times": {"this_property": ["r²SCAN DFPT Γ-point phonons with their ground state (14 atoms, 375 k-points): 50 min on 16 vCPUs (Intel Xeon)."]}}